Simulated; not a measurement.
{"material": "amorphous SiO₂/largely crystalline HfO₂ with an oxide layer of 75% Na and 25% Mo", "family": "dipole layers between amorphous silica and largely crystalline hafnia", "design": {"dopant": "Na", "codopant": "Mo", "share": 25}, "added_cations_1e14_per_cm2": {"Mo": 1.81, "Na": 5.44}, "method": "Learned potentials made this structure. NEP89 quenched the two films, and PET-MAD relaxed them, and then, with every mass set to 25 u, melted the middle of the stack at 5000 K, held it at 3200 K for 4.5 ps, cooled it to 1400 K in 9 ps and then to 100 K, and relaxed it. r²SCAN at 500 eV (PAW, Γ point, dipole correction) then relaxed it for up to 12 steps, towards 0.12 eV/Å. Atoms tagged 0 stayed where the potentials put them, and those tagged 2 moved as one body. The undoped stacks' and crystalline oxides' values were calculated beforehand in the DFT code, with the same PAW files. A threshold shift is the vacuum step of a blank, which is the same stack with a layer of HfO₂, less this stack's.", "check_against_measurements": "This method missed its check: for six elements, differences between mean shifts were 0.32 V off, where 0.25 was allowed and predicting no change gives 0.44. That supports a large change's direction, and not its size. The other quantities are unchecked. No measured shift was compared for Mo. No measured shift was compared for Na.", "limits": "There is no silicon channel, gate metal or fixed charge, and the layer was put at the interface by hand. The potentials have no explicit long-range electrostatics. PET-MAD's energies favour large dipoles more than r²SCAN's do, so it probably exaggerates differences between layers. The slab's free faces can set its gap. The melt's height is fixed by an assumed volume for each oxide, which the added thickness mostly repeats.", "note": "This is one small glass. Its step scatters from glass to glass by 0.6 to 1.2 V, depending on the layer, so only the mean of many is a prediction. A state's shares are as the DFT code divides it among the atoms, and another division would give other shares.", "zero_of_the_shifts": "The blank only adds HfO₂ to HfO₂, which should shift nothing, yet its vacuum step lies 0.26 ± 0.05 V from that of the stack with no layer, for an unknown cause. So the zero of these shifts is unsure by about that much, and those from the blank were mostly more negative than the measured ones.", "threshold_shift_of_all_cells_V": {"mean": -1.388, "standard_error": 0.07, "cells": 127, "mean_from_the_stack_with_no_layer": -1.122}, "r2SCAN": {"vacuum_step_hafnia_less_silica_eV": -0.22, "slab_gap_eV": 2.911, "highest_filled_state_shares": {"O": 0.96, "Si": 0.0, "Hf": 0.04, "Na": 0.0, "Mo": 0.0}, "lowest_empty_state_shares": {"O": 0.38, "Si": 0.02, "Hf": 0.0, "Na": 0.02, "Mo": 0.58}, "threshold_shift_V": -0.746, "largest_force_left_eV_per_angstrom": 0.068, "dopants": {"Mo": {"effective_coordination_number": 3.99, "oxygen_bond_angstrom": 1.813, "share_of_its_oxygens_on_Si": 0.33, "share_of_its_oxygens_on_Hf": 0.33}, "Na": {"effective_coordination_number": 4.28, "oxygen_bond_angstrom": 2.422, "share_of_its_oxygens_on_Si": 0.48, "share_of_its_oxygens_on_Hf": 0.56}}, "Si_O_Si_bridges": 43, "oxygens_on_one_Si": 10, "O_O_bonds": 0}, "HSE06_on_that_structure": {"vacuum_step_hafnia_less_silica_eV": -0.329, "slab_gap_eV": 4.062}, "structure_from_the_learned_potentials": {"cell_angstrom": [10.5, 10.5, 29.0], "elements": "O Si Si Si O O O Si O O O O O O O Si O O Si Si O O Si O O Si O O Si O Si O Si O Si O O O Si O O O O O Si Si O O O Si O O O O Si O O Si O O O O O Si O Si O Si Si Si O O O O Hf O O O Hf Hf O Hf O Hf Hf O O Hf O O O O Hf O O O O Hf Hf O O O Hf O O Hf O O O O Hf O Hf Hf O O Hf Hf Hf O O O O O O O O O Hf O O Hf Hf Hf Hf O O O O Hf O O O O O Na Mo Na Na O O Na Na Mo O O Na O O O O", "tags": "00010101100101010011101101110001011110000001000010010101011110101100010112121211111222221212111212222222112122211212121121221211112122121122211111111111111111111", "positions_angstrom": [[7.743, 0.365, 5.737], [9.655, 6.299, 8.356], [7.18, 1.645, 6.612], [7.475, 5.96, 10.447], [1.966, 5.513, 5.939], [2.494, 3.39, 9.839], [10.245, 7.582, 7.571], [2.021, 9.748, 10.432], [2.526, 0.768, 10.759], [6.762, 8.245, 5.543], [7.498, 1.3, 8.19], [9.226, 0.744, 12.263], [8.402, 5.485, 7.705], [6.323, 9.334, 12.683], [0.429, 5.288, 8.278], [10.008, 9.85, 12.054], [3.124, 0.401, 6.964], [3.268, 7.054, 7.702], [1.091, 3.097, 12.708], [9.119, 1.744, 13.556], [6.518, 5.073, 9.608], [9.973, 4.476, 5.986], [3.651, 7.243, 11.229], [2.657, 2.887, 12.96], [5.882, 6.712, 7.53], [1.274, 8.654, 14.347], [6.899, 7.442, 10.858], [7.227, 10.027, 10.289], [1.796, 0.036, 7.834], [5.55, 1.588, 6.413], [4.544, 6.226, 8.288], [4.548, 7.452, 12.553], [3.195, 3.532, 8.38], [9.042, 6.412, 9.885], [6.971, 4.09, 12.856], [8.834, 8.716, 12.008], [7.798, 5.179, 11.919], [1.057, 1.199, 8.728], [6.973, 10.341, 8.739], [4.412, 6.795, 5.403], [4.245, 4.676, 7.906], [9.366, 8.758, 5.552], [4.045, 2.17, 8.489], [2.444, 6.218, 11.643], [7.913, 9.271, 6.132], [8.308, 4.665, 6.308], [7.144, 5.593, 5.505], [2.264, 9.379, 8.879], [8.039, 2.913, 13.275], [2.872, 6.86, 6.124], [5.365, 10.351, 8.381], [4.332, 6.684, 9.874], [7.734, 9.245, 7.781], [3.136, 5.383, 14.079], [6.051, 6.814, 5.918], [0.616, 2.525, 11.232], [7.751, 3.126, 6.282], [7.27, 8.874, 11.474], [0.37, 8.884, 15.671], [0.782, 4.717, 12.873], [1.058, 7.067, 13.838], [1.903, 3.441, 7.368], [0.572, 9.604, 13.234], [0.908, 4.65, 6.845], [2.92, 8.704, 11.211], [1.938, 5.854, 13.136], [0.64, 10.018, 6.863], [0.274, 8.526, 6.371], [4.538, 0.976, 7.531], [1.651, 1.994, 10.102], [1.712, 7.989, 5.734], [0.409, 9.686, 10.717], [4.89, 0.035, 14.503], [2.392, 5.723, 21.775], [7.191, 2.17, 18.958], [10.365, 2.228, 21.569], [8.003, 5.563, 18.619], [2.392, 9.224, 21.778], [3.823, 2.186, 19.767], [0.475, 2.295, 18.946], [5.299, 9.273, 18.06], [2.137, 5.642, 19.17], [5.542, 7.994, 15.125], [3.858, 9.222, 23.176], [6.522, 0.479, 22.074], [7.638, 2.23, 21.776], [5.11, 5.728, 21.592], [6.522, 7.477, 22.074], [3.751, 0.324, 20.052], [5.153, 0.476, 23.548], [2.495, 2.35, 18.201], [7.968, 3.979, 23.592], [0.589, 9.372, 19.251], [6.459, 3.915, 19.999], [9.161, 8.421, 19.198], [7.635, 9.229, 21.779], [0.986, 7.35, 19.963], [3.858, 2.222, 23.176], [9.115, 2.227, 23.156], [10.407, 7.478, 23.523], [7.967, 0.48, 23.591], [10.363, 5.727, 21.569], [3.857, 5.722, 23.174], [5.11, 9.228, 21.592], [10.494, 5.676, 18.356], [4.08, 8.935, 19.533], [2.71, 7.472, 23.592], [3.776, 6.898, 19.488], [2.71, 3.972, 23.592], [5.153, 7.474, 23.549], [1.278, 0.473, 22.057], [2.368, 9.093, 18.459], [3.919, 3.832, 17.265], [1.278, 3.972, 22.054], [5.333, 5.233, 17.456], [2.71, 0.472, 23.597], [9.245, 10.143, 16.354], [9.115, 5.726, 23.156], [4.305, 3.797, 13.74], [8.022, 8.711, 16.812], [10.408, 3.974, 23.524], [1.065, 0.629, 20.024], [10.406, 0.477, 23.524], [5.153, 3.976, 23.55], [2.462, 5.222, 17.287], [5.111, 2.229, 21.593], [6.821, 0.423, 19.943], [6.485, 7.526, 19.872], [5.574, 5.667, 19.362], [3.813, 4.35, 19.454], [2.393, 2.221, 21.778], [9.391, 6.51, 19.721], [1.277, 7.474, 22.054], [9.114, 9.227, 23.156], [7.214, 9.309, 18.583], [7.637, 5.728, 21.777], [6.221, 4.724, 14.14], [7.566, 3.304, 17.096], [7.968, 7.477, 23.591], [6.522, 3.978, 22.075], [10.363, 9.227, 21.569], [1.24, 3.927, 19.964], [9.056, 2.904, 19.194], [7.756, 0.611, 17.605], [4.341, 2.986, 15.506], [3.443, 10.306, 16.651], [4.836, 8.906, 13.885], [9.724, 6.412, 12.238], [6.71, 6.181, 15.849], [0.098, 2.38, 13.772], [10.44, 0.238, 17.848], [5.88, 3.044, 9.97], [0.689, 6.318, 16.186], [8.995, 4.349, 17.383], [5.656, 3.375, 12.182], [10.451, 3.282, 17.143], [6.451, 1.669, 15.694], [5.173, 2.293, 18.283], [8.703, 0.87, 14.85], [9.02, 5.343, 15.967], [2.872, 8.875, 14.456]]}, "structure_after_r2SCAN": {"cell_angstrom": [10.5, 10.5, 29.0], "elements": "O Si Si Si O O O Si O O O O O O O Si O O Si Si O O Si O O Si O O Si O Si O Si O Si O O O Si O O O O O Si Si O O O Si O O O O Si O O Si O O O O O Si O Si O Si Si Si O O O O Hf O O O Hf Hf O Hf O Hf Hf O O Hf O O O O Hf O O O O Hf Hf O O O Hf O O Hf O O O O Hf O Hf Hf O O Hf Hf Hf O O O O O O O O O Hf O O Hf Hf Hf Hf O O O O Hf O O O O O Na Mo Na Na O O Na Na Mo O O Na O O O O", "tags": "00010101100101010011101101110001011110000001000010010101011110101100010112121211111222221212111212222222112122211212121121221211112122121122211111111111111111111", "positions_angstrom": [[7.743, 0.365, 5.737], [9.655, 6.299, 8.356], [7.18, 1.645, 6.612], [7.58, 5.884, 10.499], [1.966, 5.513, 5.939], [2.491, 3.396, 9.831], [10.245, 7.582, 7.571], [2.189, 9.727, 10.445], [2.681, 0.765, 10.67], [6.762, 8.245, 5.543], [7.498, 1.3, 8.19], [9.438, 0.631, 12.354], [8.402, 5.485, 7.705], [6.479, 9.26, 12.709], [0.429, 5.288, 8.278], [10.16, 9.714, 12.13], [3.124, 0.401, 6.964], [3.268, 7.054, 7.702], [1.345, 2.941, 12.745], [9.402, 1.627, 13.653], [6.639, 4.978, 9.663], [9.973, 4.476, 5.986], [3.795, 7.216, 11.241], [2.921, 2.719, 12.925], [5.882, 6.712, 7.53], [1.521, 8.434, 14.389], [6.986, 7.37, 10.87], [7.252, 9.975, 10.277], [1.796, 0.036, 7.834], [5.55, 1.588, 6.413], [4.544, 6.226, 8.288], [4.738, 7.339, 12.525], [3.195, 3.532, 8.38], [9.114, 6.383, 9.894], [7.252, 3.952, 12.889], [8.954, 8.638, 11.934], [8.002, 5.091, 11.933], [1.057, 1.199, 8.728], [6.973, 10.341, 8.739], [4.412, 6.795, 5.403], [4.245, 4.676, 7.906], [9.366, 8.758, 5.552], [4.045, 2.17, 8.489], [2.541, 6.243, 11.642], [7.913, 9.271, 6.132], [8.308, 4.665, 6.308], [7.144, 5.593, 5.505], [2.264, 9.379, 8.879], [8.379, 2.85, 13.35], [2.872, 6.86, 6.124], [5.365, 10.351, 8.381], [4.415, 6.637, 9.864], [7.734, 9.245, 7.781], [3.421, 5.202, 13.99], [6.051, 6.814, 5.918], [0.747, 2.408, 11.298], [7.751, 3.126, 6.282], [7.379, 8.809, 11.458], [0.794, 8.672, 15.794], [1.043, 4.558, 12.868], [1.298, 6.846, 13.929], [1.903, 3.441, 7.368], [0.639, 9.326, 13.346], [0.908, 4.65, 6.845], [3.178, 8.722, 11.162], [2.179, 5.707, 13.129], [0.64, 10.018, 6.863], [0.274, 8.526, 6.371], [4.538, 0.976, 7.531], [1.714, 1.957, 10.092], [1.712, 7.989, 5.734], [0.614, 9.623, 10.832], [5.191, -0.266, 14.774], [2.955, 5.324, 21.747], [7.746, 1.808, 18.972], [10.928, 1.828, 21.54], [8.548, 5.167, 18.612], [2.956, 8.824, 21.75], [4.391, 1.798, 19.746], [1.008, 1.889, 18.926], [5.821, 8.88, 18.075], [2.675, 5.258, 19.179], [5.787, 7.636, 15.06], [4.422, 8.823, 23.147], [7.086, 0.08, 22.045], [8.201, 1.831, 21.748], [5.674, 5.329, 21.563], [7.086, 7.078, 22.046], [4.271, -0.058, 20.054], [5.717, 0.077, 23.52], [3.05, 1.934, 18.177], [8.532, 3.58, 23.564], [1.087, 8.999, 19.205], [6.986, 3.525, 19.975], [9.692, 8.022, 19.149], [8.199, 8.829, 21.75], [1.528, 6.967, 19.933], [4.422, 1.822, 23.147], [9.678, 1.828, 23.128], [10.971, 7.078, 23.495], [8.53, 0.081, 23.563], [10.927, 5.327, 21.54], [4.421, 5.323, 23.145], [5.673, 8.828, 21.564], [11.031, 5.271, 18.347], [4.57, 8.557, 19.51], [3.274, 7.072, 23.564], [4.32, 6.516, 19.483], [3.274, 3.573, 23.563], [5.717, 7.074, 23.521], [1.842, 0.073, 22.028], [2.874, 8.728, 18.427], [4.445, 3.477, 17.268], [1.842, 3.573, 22.026], [5.87, 4.866, 17.444], [3.273, 0.072, 23.568], [9.648, 9.918, 16.368], [9.678, 5.327, 23.128], [4.598, 3.601, 13.72], [8.484, 8.411, 16.776], [10.972, 3.575, 23.496], [1.609, 0.223, 19.999], [10.969, 0.078, 23.496], [5.717, 3.576, 23.522], [3.002, 4.85, 17.293], [5.674, 1.83, 21.564], [7.364, 0.042, 19.938], [7.068, 7.126, 19.848], [6.115, 5.29, 19.347], [4.354, 3.962, 19.437], [2.956, 1.822, 21.75], [9.929, 6.114, 19.701], [1.841, 7.074, 22.026], [9.678, 8.827, 23.128], [7.725, 8.917, 18.596], [8.201, 5.328, 21.749], [6.463, 4.603, 14.134], [8.099, 2.927, 17.102], [8.532, 7.078, 23.562], [7.086, 3.579, 22.046], [10.927, 8.828, 21.54], [1.803, 3.523, 19.939], [9.605, 2.527, 19.19], [8.242, 0.266, 17.632], [4.702, 2.722, 15.435], [3.712, 10.21, 16.778], [5.081, 8.696, 13.959], [9.987, 6.26, 12.16], [7.189, 5.954, 15.874], [0.41, 2.212, 13.85], [10.906, -0.066, 17.866], [6.018, 2.95, 9.993], [1.262, 5.864, 16.174], [9.533, 3.968, 17.359], [5.979, 3.161, 12.208], [10.981, 2.888, 17.121], [6.746, 1.282, 15.842], [5.718, 1.909, 18.231], [9.018, 0.719, 14.928], [9.542, 4.975, 15.952], [3.112, 8.709, 14.339]]}, "run_times": ["melt and quench of 2 cells with the learned potential PET-MAD, 64 runs (161 atoms): 1,928 to 7,036 s each on 4 vCPUs (AMD EPYC, Intel Xeon).", "r²SCAN relaxation, 127 runs (161 atoms): 103 to 718 s each on 16 vCPUs (AMD EPYC, Intel Xeon).", "HSE06 single point, 4 runs (161 atoms): 745 to 790 s each on 16 vCPUs (AMD EPYC, Intel Xeon)."]}